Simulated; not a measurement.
{"formula": "Cr2WO6", "space_group": "P4_2/mnm", "property": "relaxed structure and formation energy", "method": {"name": "r²SCAN+U (U = 1 eV on Cr and 3 eV on W)", "program": "dft", "known_error": "On oxides and halides with a U in our tests, it missed measured formation enthalpies by 0.03 eV per atom and volumes by 1% on average. Its competing phases and elements may have used any of our builds. Put on one zero, their energies agreed within 0.13 meV per atom in nine of ten, but about one magnetic run in fifty ended in another state."}, "notes": ["A learned potential took the relaxation's first steps, and DFT finished it. No distortion of lower symmetry was looked for, except any that an order of spins or orbitals brings, so the crystal may be unstable against one.", "The values with spin–orbit coupling rest on a further run, with no atom moved and the spins started along c. All the others leave it out.", "The hull is built from a list of measured and predicted phases of these elements, in the same method. Most of those were relaxed by a learned potential and then loosely by DFT, which in a few left the potential's cell as it was.", "The energies of the metals with a U, and of O₂, F₂ and Cl₂, each have a shift that is fitted to measured formation enthalpies.", "A label such as O1 counts that element's sites, in the structure's order.", "The formation energy is relative to Cr's fitted energy, W's fitted energy and O₂'s fitted energy.", "Our list of phases has no other structure of this formula, so none was compared.", "The formation energy isn't corrected for spin–orbit coupling.", "In our tests on oxides, the gap in r²SCAN with a U missed measured ones by 0.5 eV on average, and was about as often too wide as too narrow.", "r²SCAN+U can choose the wrong magnetic order, or give one to a crystal that really has none."], "structure": {"cell": {"a": 4.587, "c": 8.892}, "sites": [["Cr", "4e", 0, 0, 0.3351], ["W", "2a", 0, 0, 0], ["O", "4f", 0.299, 0.299, 0], ["O", "8j", 0.3048, 0.3048, 0.3396]], "relaxed_in": "r²SCAN+U (U = 1 eV on Cr and 3 eV on W)", "before_relaxation": {"source": "a measured one from the Crystallography Open Database", "space_group": "P4_2/mnm", "cell": {"a": 4.582, "c": 8.87}, "sites": [["Cr", "4e", 0, 0, 0.3345], ["W", "2a", 0, 0, 0], ["O", "4f", 0.303, 0.303, 0], ["O", "8j", 0.306, 0.306, 0.34]]}}, "values": {"formation_energy_eV_per_atom": -2.316, "energy_above_hull_meV_per_atom": 0, "band_gap_eV": 1.78, "gap_is_direct": false, "least_direct_gap_eV": 2.01, "density_g_per_cm3": 6.81, "volume_Å3_per_atom": 10.4, "magnetic_order": "antiferromagnetic", "kind_of_order_is_decided_in_this_method": true, "net_moment_μB_per_formula_unit": 0.0, "band_gap_with_spin_orbit_eV": 1.76, "dimensions_of_bonding": 3, "is_polar": false, "nearest_neighbours_Å": {"W–O": 1.91, "Cr–O": 1.96}, "neighbours": {"Cr": "6 O (2 at 1.96, 2 at 1.98 and 2 at 2.00 Å) [CrO₆ octahedron, angles 78 to 99°]", "W": "6 O (4 at 1.91 and 2 at 1.94 Å) [WO₆ octahedron, angles 83 to 97°]", "O1": "1 W at 1.94 Å and 2 Cr at 1.96 Å", "O2": "1 W at 1.91 Å and 2 Cr at 1.98 and 2.00 Å"}, "shortest_distances_of_other_pairs_Å": {"Cr–Cr": 2.93, "Cr–W": 2.98}, "lowest_mixture_of_other_formulas": [{"formula": "Cr2O3", "space_group": "R-3c", "share_of_atoms": 0.556, "formation_energy_eV_per_atom": -2.375, "structure_is_from": "the Materials Project"}, {"formula": "WO3", "space_group": "Pbcn", "share_of_atoms": 0.444, "formation_energy_eV_per_atom": -2.2, "structure_is_from": "the Materials Project"}], "energy_above_that_mixture_meV_per_atom": -19}, "measured": ["Measured at an unlisted temperature: a = 4.582 Å and c = 8.870 Å (Kunnmann et al., Journal of Physics and Chemistry of Solids 29, 1359, 1968; COD 1537559). The relaxed volume is 0.5% larger. In the measured cell, the relaxed fractional coordinates put every atom within 0.03 Å of its measured place.", "The measured magnetic order is antiferromagnetic, with ferromagnetic Cr bilayers stacked antiparallel along c, at 4 K, by neutron diffraction, on a powder (Zhu et al., arXiv:1409.1243, 2014).", "The measured Néel temperature is 44.9 K, from the specific heat, on a polycrystal (Gaultois et al., Journal of Applied Physics, 2015).", "The measured Weiss temperature is −191 K, from the magnetic susceptibility, on a powder (Gaultois et al., Journal of Applied Physics, 2015).", "A real order can be non-collinear, or repeat over a longer distance than any of the few arrangements that are calculated.", "Measured: density 6680 kg/m³, or 6.68 g/cm³.", "Measured: density 6680 kg/m³.", "Measured: volume 10.28 Å³/atom (diffraction).", "Measured: volume 10.35 Å³/atom (diffraction)."], "notes_on_the_results": {"notes": ["Through its 6 O, Cr shares edges with 1 Cr and 1 W, and corners with 4 Cr (Cr–O–Cr 128°) and 4 W. Through its 6 O, W shares edges with 2 Cr, and corners with 8 Cr.", "The relaxed crystal is itself among the listed phases, one from the Materials Project, and the Materials Project or the COD lists a sample in its space group.", "Occupations of the d shells' natural orbitals, out of 1 for each spin, with U = 1 eV on Cr and 3 eV on W: Cr, majority 0.98, 0.97 × 2, 0.31, 0.29 and minority 0.24, 0.23, 0.09 × 2, 0.07; W, 0.40, 0.39, 0.36, 0.35, 0.27 in both spins.", "The band gap is indirect, from a point near k = (0.21, 0.21, 0.5) to Γ. The least direct gap lies at a point near k = (0.1, 0.1, 0). Here k is in the reciprocal axes of the conventional cell."]}, "run_times": {"relaxation_and_ground_state": ["r²SCAN+U single point, 7 runs (spin-polarised): from 9 s to 25 s (both of those: 36 atoms, 32 k-points, light settings) on 16 vCPUs (AMD EPYC), summing to 90 s.", "r²SCAN+U single point, 13 runs: from 7 s (18 atoms, 75 k-points, light settings) to 66 s (36 atoms, 32 k-points, spin-polarised, light settings) on 4 vCPUs, summing to 5.0 min.", "r²SCAN+U relaxation, 2 runs (18 atoms, 75 k-points, spin-polarised): 31 s (5 steps) and 37 s (6 steps) on 4 vCPUs (Intel Xeon).", "r²SCAN+U single point with band energies, 4 runs (18 atoms, spin-polarised): from 24 s (36 k-points, bands at 13 k-points) to 67 s (192 k-points, bands at 34 k-points) on 4 vCPUs, summing to 3.1 min.", "r²SCAN+U+SOC single point with band energies (18 atoms, 36 k-points, bands at 13 k-points): 45 s on 16 vCPUs (Intel Xeon).", "Together these used 73 vCPU-minutes."]}}